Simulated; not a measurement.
{"formula": "Y3InTe2", "space_group": "Immm", "property": "orbital make-up of the electronic states", "method": {"name": "r²SCAN+rVV10, with Löwdin's projections of the states", "program": "our DFT code", "known_error": "In our tests on 61 crystals, our DFT code and VASP agreed within 0.05 eV on a centre and 1 point on a share nine times in ten, but another choice of orbitals often changes a share by 10 to 60% of itself, and typically moves a centre by 0.1 eV, or by 0.3 for an early metal's d and 0.7 for a metal's p."}, "notes": ["Our DFT code projects the states on free atoms' orbitals, made orthogonal by Löwdin's method, and our own script averages over energy, so counts and shares are approximate.", "A shell's centre is the mean energy of the middle 80% of its filled states, over all its element's atoms, and its marks are the means around their 10% and 90% points. Its count includes its share of the bonds, so a formally empty shell has one too.", "Energies are from the Fermi level, and states are counted down to −17 eV. A shell may have gaps between its marks, so its centre is a mean and needn't be a level. Weight in a distant band can pull a mark far out, and the centre too.", "Densities of states are of both spins, and are converged to about 5%, except beside narrow peaks and in dips. Those at the Fermi level are averaged over about 0.1 eV, so beside a steep edge they take in its tail.", "The rest of the states lies in shells that aren't named, such as most elements' outer s, or in no orbital, as between the atoms. Most metals' empty p shells aren't projected on, so their neighbours' counts and shares take in part of that weight.", "The d shell of Y is wide enough to take in part of the neighbours' states, so its weight in the filled states and at the Fermi level can be too high.", "These states are calculated without spin–orbit coupling, which would split In 5p and Te 5p."], "values": {"filled_shells": {"Y 4d": {"electrons_per_atom": 2.1, "centre_eV": -2.66, "lower_mark_eV": null, "upper_mark_eV": -0.6}, "In 5s": {"electrons_per_atom": 1.2, "centre_eV": -5.52, "lower_mark_eV": -6.4, "upper_mark_eV": -4.1}, "In 5p": {"electrons_per_atom": 2.6, "centre_eV": -1.27, "lower_mark_eV": -3.9, "upper_mark_eV": -0.5}, "Te 5s": {"electrons_per_atom": 1.6, "centre_eV": -12.48, "lower_mark_eV": -12.8, "upper_mark_eV": -12.0}, "Te 5p": {"electrons_per_atom": 4.5, "centre_eV": -4.13, "lower_mark_eV": -5.2, "upper_mark_eV": -3.1}}, "states_at_the_fermi_level_per_eV_per_atom": 0.22, "mean_states_per_eV_per_atom_in_ranges_from_the_fermi_level": {"−1.5 to 0 eV": 0.61, "−0.3 to 0 eV": 0.23, "0 to 0.3 eV": 0.27, "0 to 1.5 eV": 0.53}, "shares_at_the_fermi_level_percent": {"Y 4d": 69, "In 5p": 21, "Te 5p": 6, "the rest": 4}, "states_at_the_fermi_level_per_eV_per_atom_of_its_element": {"Y 4d": 0.31, "In 5s": 0.002, "In 5p": 0.27, "Te 5s": 0.002, "Te 5p": 0.037}}, "structure": {"cell": {"a": 4.239, "b": 6.17, "c": 13.441}, "sites": [["Y", "2a", 0, 0, 0], ["Y", "4i", 0, 0, 0.3377], ["In", "2d", 0.5, 0, 0.5], ["Te", "4j", 0.5, 0, 0.1694]], "relaxed_in": "r²SCAN+rVV10", "starting_structure": "a calculated one from the Alexandria database"}, "ground_state": {"method": "r²SCAN+rVV10", "program": "our DFT code", "energy_above_hull_meV_per_atom": 20, "magnetic_order": "none"}, "notes_on_the_results": {"notes": ["Part of Y 4d lies far down, among the s bands, which pull its lower mark down to −7.7 eV, so that isn't given as a value.", "Within 1.5 eV of the Fermi level the density of states, per eV and atom and averaged over about 0.1 eV, is highest (1.33) at −1.10 eV. It stays above half of that from −1.33 to −0.78 eV. Within 1.5 eV of the Fermi level it is lowest (0.22) at −0.05 eV."]}, "run_times": {"this_property": ["Our DFT code, r²SCAN+rVV10 single point with density of states (6 atoms, 9×9×9 k-mesh, 16×16×16 k-mesh for the density of states): 44 s on 16 vCPUs (AMD EPYC)."]}}